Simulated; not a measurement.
{"formula": "Sc2C", "space_group": "P-3m1", "property": "electric field gradients and quadrupole couplings", "method": {"name": "r²SCAN", "program": "dft", "known_error": "In our tests on 74 crystals, none a known magnet or with a U, 83 quadrupole couplings lay typically 10% from the measured ones, but small ones can be far off, and in four salts with nearly degenerate d orbitals Fe's Mössbauer splittings were mostly 1.6 to 3 times too large."}, "notes": ["The gradients are for atoms at rest. Vzz is the tensor's principal value of largest size. A coupling is the size of eQVzz/h, for the isotope's tabulated quadrupole moment Q (Stone, IAEA, INDC(NDS)-0833, 2021).", "The gradients are those of the magnetic state, whose order, uneven filling of the orbitals or slight distortion can give a site a gradient or an asymmetry that the structure's symmetry forbids. Where it makes a site's atoms differ, the largest is given. An NQR line leaves out the hyperfine field of that order, which would split it.", "The remaining notes are on the crystal's structure and ground state.", "A real form can lie above another if it is made at high pressure or temperature. DFT can also misrank two forms, as r²SCAN puts rutile above anatase, and hcp Co above bcc."], "caution": "Some of these results are doubtful; see the notes after them.", "structure": {"cell": {"a": 3.338, "c": 5.611}, "sites": [["Sc", "2d", "1/3", "2/3", 0.2185], ["C", "1a", 0, 0, 0]], "relaxed_in": "r²SCAN", "starting_structure": "a calculated one from the Materials Project"}, "values": {"sites": {"Sc": {"Vzz_1e21_V_per_m2": 0.14, "asymmetry": 0.0, "Vzz_axis": "along c", "isotope": "45Sc", "quadrupole_coupling_size_MHz": 0.724, "highest_NQR_line_MHz": 0.155}, "C": {"Vzz_1e21_V_per_m2": 0.57, "asymmetry": 0.0}}}, "ground_state": {"method": "r²SCAN", "program": "dft", "energy_above_hull_meV_per_atom": 25, "magnetic_order": "antiferromagnetic"}, "notes_on_the_results": {"notes": ["At C, a coarser mesh of k-points may change the gradient by up to a quarter, or by 0.04 × 10²¹ V/m² where it is small.", "The remaining notes are on the crystal's structure and ground state.", "The crystal lies 25 meV per atom above another structure of this formula, one built by analogy with a form of Lu₂C, in space group R-3m.", "Only some starts reach its moments, and DFT often gives such a metal moments that the real one lacks, so this one's may not be real."]}, "run_times": {"this_property": ["r²SCAN single point with electric field gradients, 2 runs (6 atoms, spin-polarised): 14 s (1,800 k-points) and 44 s (4,500 k-points) on 16 vCPUs (AMD EPYC)."]}}